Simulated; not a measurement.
{"series": "Binding of L, with a charge of −4, to give In(III) with 1 × L, at a net charge of −1", "what_changes": "the ligand L", "about": "These values are gathered from the members' own records, and the series may have further members that aren't given here. A pair of members is compared in the methods that have both. The methods disagree on it if two put it in opposite orders, each by more than any stated margin, and it's otherwise too close to tell if one is within that margin. Signs are counted likewise. A percentage is null where the mean size is within the margin. Agreement between methods doesn't show that they're right.", "quantities": [{"quantity": "log₁₀ K of binding, with 12 outer waters", "methods_and_checks": ["Single points in def2-TZVPD and SMD water, with any CCSD(T) in a local approximation (DLPNO) and near its basis limit, on B3LYP-D4's structures and vibrations of the lowest forms that a learned potential proposed, at 25 °C. Any CCSD(T) has ωB97M-V's outer waters. All methods share their arrangements, which scatter by about 6 kJ/mol a solute, so small differences between members may be chance. Against 553 binding constants that were measured, or follow from measured constants, ωB97M-V's values with 12 outer waters were 2.5 powers of ten off on average (50% of their mean size), with a mean error of +1.8. The other methods' average misses were: PBE0-D3(BJ) 3.3, r²SCAN-D4 2.9, CCSD(T) 2.5 (on 131). Between like-charged cases that differ only in the ion or the ligand, the 2741 changes were off by 67% of their measured mean size, and 92% of the 1754 of a power of ten or more had the right sign. Within one oxidation state, the 2708 changes were off by 67% of their measured mean size, and 92% of the 1736 of a power of ten or more had the right sign. The check of ωB97M-V, whose marks were 2 powers of ten, 50% and 85%, was missed."], "members": [{"member": "1-hydroxyethane-1,1-diphosphonate, as C₂H₄O₇P₂⁴⁻", "note": "[In(H₂O)₆]³⁺ + C₂H₄O₇P₂⁴⁻ ⇌ [In(C₂H₅O₇P₂)(OH)(H₂O)₃]⁻ + 2 H₂O.", "ωB97M-V": 19.4, "PBE0-D3(BJ)": 21.4, "r²SCAN-D4": 20.1}, {"member": "ethylenediaminetetraacetate, as C₁₀H₁₂N₂O₈⁴⁻", "note": "[In(H₂O)₆]³⁺ + C₁₀H₁₂N₂O₈⁴⁻ ⇌ [In(C₁₀H₁₂N₂O₈)(H₂O)₂]⁻ + 4 H₂O.", "ωB97M-V": 40.3, "PBE0-D3(BJ)": 38.6, "r²SCAN-D4": 41.1}, {"member": "pyrophosphate, as P₂O₇⁴⁻", "note": "[In(H₂O)₆]³⁺ + P₂O₇⁴⁻ ⇌ [In(HP₂O₇)(OH)(H₂O)₃]⁻ + 2 H₂O.", "ωB97M-V": 13.3, "PBE0-D3(BJ)": 14.4, "r²SCAN-D4": 13.1}], "agreement": {"margin": 0.5, "all methods": {"on_each_member's_sign": {"agree": 3, "disagree": 0}, "on_each_pair's_order": {"agree": 3, "disagree": 0}}, "PBE0-D3(BJ) against ωB97M-V": {"on_each_member's_sign": {"agree": 3, "disagree": 0}, "on_each_pair's_order": {"agree": 3, "disagree": 0}, "mean_difference": 0.467, "mean_absolute_difference_as_percent_of_the_mean_size": 6.6, "mean_absolute_difference_in_changes_between_members_as_percent_of_their_mean_size": 13.7}, "r²SCAN-D4 against ωB97M-V": {"on_each_member's_sign": {"agree": 3, "disagree": 0}, "on_each_pair's_order": {"agree": 3, "disagree": 0}, "mean_difference": 0.433, "mean_absolute_difference_as_percent_of_the_mean_size": 2.3, "mean_absolute_difference_in_changes_between_members_as_percent_of_their_mean_size": 3.7}}}, {"quantity": "log₁₀ K of binding, with no outer waters", "methods_and_checks": ["Single points in def2-TZVPD and SMD water, with any CCSD(T) in a local approximation (DLPNO) and near its basis limit, on B3LYP-D4's structures and vibrations of the lowest forms that a learned potential proposed, at 25 °C. Each species' form was chosen by ωB97M-V, allowing for outer waters, and so needn't be its lowest without them, or in another method. Against 553 binding constants that were measured, or follow from measured constants, ωB97M-V's values with no outer waters were 9.3 powers of ten off on average (185% of their mean size), with a mean error of +9.3. The other methods' average misses were: PBE0-D3(BJ) 10.0, r²SCAN-D4 10.1, LC-ωPBE-D3(BJ) 10.4, CCSD(T) 9.1 (on 188). Between like-charged cases that differ only in the ion or the ligand, the 2741 changes were off by 121% of their measured mean size, and 93% of the 1754 of a power of ten or more had the right sign. Within one oxidation state, the 2708 changes were off by 120% of their measured mean size, and 93% of the 1736 of a power of ten or more had the right sign. The check of ωB97M-V, whose marks were 2 powers of ten, 50% and 85%, was missed."], "members": [{"member": "1-hydroxyethane-1,1-diphosphonate, as C₂H₄O₇P₂⁴⁻", "note": "[In(H₂O)₆]³⁺ + C₂H₄O₇P₂⁴⁻ ⇌ [In(C₂H₅O₇P₂)(OH)(H₂O)₃]⁻ + 2 H₂O.", "ωB97M-V": 47.3, "PBE0-D3(BJ)": 49.7, "r²SCAN-D4": 49.2, "LC-ωPBE-D3(BJ)": 48.3}, {"member": "ethylenediaminetetraacetate, as C₁₀H₁₂N₂O₈⁴⁻", "note": "[In(H₂O)₆]³⁺ + C₁₀H₁₂N₂O₈⁴⁻ ⇌ [In(C₁₀H₁₂N₂O₈)(H₂O)₂]⁻ + 4 H₂O.", "ωB97M-V": 61.1, "PBE0-D3(BJ)": 60.0, "r²SCAN-D4": 60.8, "LC-ωPBE-D3(BJ)": 62.1}, {"member": "pyrophosphate, as P₂O₇⁴⁻", "note": "[In(H₂O)₆]³⁺ + P₂O₇⁴⁻ ⇌ [In(HP₂O₇)(OH)(H₂O)₃]⁻ + 2 H₂O.", "ωB97M-V": 41.8, "PBE0-D3(BJ)": 43.4, "r²SCAN-D4": 43.6, "LC-ωPBE-D3(BJ)": 42.2}], "agreement": {"margin": 0.5, "all methods": {"on_each_member's_sign": {"agree": 3, "disagree": 0}, "on_each_pair's_order": {"agree": 3, "disagree": 0}}, "PBE0-D3(BJ) against ωB97M-V": {"on_each_member's_sign": {"agree": 3, "disagree": 0}, "on_each_pair's_order": {"agree": 3, "disagree": 0}, "mean_difference": 0.967, "mean_absolute_difference_as_percent_of_the_mean_size": 3.4, "mean_absolute_difference_in_changes_between_members_as_percent_of_their_mean_size": 18.1}, "r²SCAN-D4 against ωB97M-V": {"on_each_member's_sign": {"agree": 3, "disagree": 0}, "on_each_pair's_order": {"agree": 3, "disagree": 0}, "mean_difference": 1.13, "mean_absolute_difference_as_percent_of_the_mean_size": 2.7, "mean_absolute_difference_in_changes_between_members_as_percent_of_their_mean_size": 11.4}, "LC-ωPBE-D3(BJ) against ωB97M-V": {"on_each_member's_sign": {"agree": 3, "disagree": 0}, "on_each_pair's_order": {"agree": 3, "disagree": 0}, "mean_difference": 0.8, "mean_absolute_difference_as_percent_of_the_mean_size": 1.6, "mean_absolute_difference_in_changes_between_members_as_percent_of_their_mean_size": 3.1}}}, {"quantity": "the product's shortest bond from the centre to that ligand, in Å", "methods_and_checks": ["B3LYP-D4 in C-PCM water, with no outer waters. Each species' form was chosen by ωB97M-V, allowing for outer waters, and so needn't be its lowest without them, or in another method."], "members": [{"member": "1-hydroxyethane-1,1-diphosphonate, as C₂H₄O₇P₂⁴⁻", "note": "In [In(C₂H₅O₇P₂)(OH)(H₂O)₃]⁻.", "B3LYP-D4": 2.137}, {"member": "ethylenediaminetetraacetate, as C₁₀H₁₂N₂O₈⁴⁻", "note": "In [In(C₁₀H₁₂N₂O₈)(H₂O)₂]⁻.", "B3LYP-D4": 2.213}, {"member": "pyrophosphate, as P₂O₇⁴⁻", "note": "In [In(HP₂O₇)(OH)(H₂O)₃]⁻.", "B3LYP-D4": 2.16}]}]}